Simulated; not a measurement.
{"formula": "Ag2S", "space_group": "Cmcm", "property": "refractive index and optical absorption", "method": {"name": "r²SCAN by independent particles, moved to HSE06's gap, without excitons, local fields, phonons or spin–orbit coupling", "program": "dft", "known_error": "In our tests on 54 crystals with direct gaps over 1.2 eV, it missed the refractive index measured below the gap by 3% on average, while Abbe numbers were about a quarter too high, and absorption near the edge was often only half the measured."}, "notes": ["The onsets share the error of HSE06's gap. In our tests on 80 compounds of Cu or Ag, HSE06 missed the measured gap by 0.35 eV on average, and was usually too narrow.", "Coordinates of k are in the reciprocal axes of the conventional cell.", "The remaining notes are on the crystal's structure and ground state.", "r²SCAN puts Cu's and Ag's filled d levels too high, so such a compound's gap is typically 0.6 to 1.1 eV too narrow, and can close."], "caution": "The crystal's structure or ground state is in some doubt; see the notes after the results.", "values": {"refractive_index_at_long_wavelengths": 2.77, "electronic_permittivity": 7.65, "refractive_index_at_589_nm": 3.11, "refractive_index_at_589_nm_by_polarisation": {"along a": 3.29, "along b": 3.13, "along c": 2.89}, "birefringence_at_long_wavelengths": 0.221, "birefringence_at_589_nm": 0.4, "abbe_number": null, "onset_of_direct_absorption_at_1_per_μm_eV": 2.27, "onset_above_band_gap_eV": 0.18, "onset_of_direct_absorption_at_10_per_μm_eV": 2.82, "direct_absorption_at_589_nm_per_μm": 0, "efficiency_of_an_ideal_solar_cell_0.5_μm_thick_by_direct_absorption_percent": 14.2}, "measured": ["Measured on Ag2S (P21/c): refractive index 3.55 (at 589 nm).", "Measured on Ag2S (P21/c): refractive index 3.55 (at 589 nm, only one index listed)."], "structure": {"cell": {"a": 4.76, "b": 6.963, "c": 7.379}, "sites": [["Ag", "4a", 0, 0, 0], ["Ag", "4c", 0, 0.387, 0.25], ["S", "4c", 0, 0.7751, 0.25]], "relaxed_in": "r²SCAN", "starting_structure": "a measured one from the Crystallography Open Database"}, "ground_state": {"method": "r²SCAN", "program": "dft", "energy_above_hull_meV_per_atom": 0, "magnetic_order": "none"}, "notes_on_the_results": {"notes": ["Every transition is moved up by 0.64 eV, which makes the least direct gap 2.25 eV, as in HSE06. The band gap in HSE06 is 2.09 eV, and without phonons nothing is absorbed between the two.", "The transition across r²SCAN's least direct gap, at a point near k = (0, 0.07, 0), is allowed: its Kane energy 2|p|²/m is 1.6 eV, as a mean over polarisations (4.7 along a, 0.00 along b and 0.00 along c).", "Some polarisation reaches 1 per μm at 2.25 eV, and at 2.63 eV all of them do, a spread of 0.38 eV. By axis, it is first reached at 2.25 eV along a, 2.55 eV along b and 2.63 eV along c.", "Up to 9 eV, the mean ε₂, smoothed, has peaks of 11 at 3.8 eV and 8.6 at 5.7 eV.", "The mean index rises by 0.3945 from 656 to 486 nm, for an Abbe number of 5.3, which doesn't count, since the crystal absorbs at or near those wavelengths.", "Sunlight (AM1.5G) offers 12.6 mA/cm² above the band gap of 2.09 eV, of which a film 500 nm thick on a mirror, with no reflection at its front, absorbs 8.7. With only the radiative loss of a perfect absorber with that gap, a film's efficiency would be 14.2%.", "The remaining notes are on the crystal's structure and ground state.", "Its volume ends 8% larger than in the measured structure from which it began, which is beyond the usual error.", "The crystal's relaxation began in space group P2_1/c with 12 atoms in the primitive cell, and ended within 0.03 Å of the higher symmetry of space group Cmcm.", "Only estimates put some other structures of this formula higher, so one may still be lower. They rest partly on a stored DFT result in the DFT code's r²SCAN+rVV10, shifted by a fit to the scale of the DFT code's r²SCAN, and partly on a structure that a learned potential relaxed, and DFT didn't."]}, "run_times": {"this_property": ["HSE06 single point with band energies (6 atoms, 144 k-points, bands at 5 k-points): 61 s on 16 vCPUs (AMD EPYC).", "r²SCAN single point with independent-particle optics, 2 runs (6 atoms, 144 k-points): 9 s (1 k-point for the optics, 11 empty bands) and 2.5 min (25 empty bands) on 4 vCPUs (Intel Xeon).", "Together these used 27 vCPU-minutes."]}}